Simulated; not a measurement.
{"formula": "Ga3AlAs4", "space_group": "P-43m", "property": "a dopant's or impurity's charge states, levels and formation energy", "of": {"defect": "B on Al's site"}, "series": ["Guests on Al's site in Ga3AlAs4 (P-43m)", "B on Al's site in different crystals"], "results": {"r²SCAN": {"method": {"name": "r²SCAN supercell at one k-point, searched from several starting structures in PBEsol, corrected for its size, and set against HSE06's band edges, with the energies of the states that are stable or nearly so from a larger supercell of 96 atoms at four k-points", "program": "VASP 6.6.1 for the supercells and the alignment of the band edges, and our DFT code for the host's permittivities, gap in HSE06 and competing phases, with our own scripts for the search, the relaxations and the size correction", "known_error": "As it's run here, against 16 measured levels of s and p elements on a site (12 in Si or Ge), this method was 0.09 eV off on average, or 7% of the gap (34% at worst), where guessing mid-gap is 31% off. That passed our mark. It gave no value for 2 more. The tests of the method as it's run here weren't blind: the calculation, and our rules for which values count, were refined after results on those cases had been seen, though nothing was fitted to them. Formation energies were checked only for 8 interstitial 3d metals in Si, and were 0.43 eV (16%) from measured ones on average, and mostly too low.", "formation_energies": "They are VASP's, all raised by 0.01 eV, which is our DFT code's difference from it on single points at a charge of 0, each with its own elements. That is because VASP's PAW files here are lighter."}, "values": {"host_band_gap_in_HSE06_eV": 1.67, "stable_charges": [0], "transition_levels": [], "formation_energy_with_fermi_level_at_valence_band_top_eV": {"0": 1.0}, "formation_energy_with_fermi_level_in_mid_gap_eV": 1.0, "growth_for_these_energies": {"favours_the_defect": "most", "chemical_potentials_from_elements_at_0_K_eV": {"B": -0.24, "Al": -1.25}, "in_equilibrium_with": ["elemental As", "solid B₆As from the Materials Project", "solid AlAs from the Materials Project"]}}, "bader_charges": {"method": "Bader's partition of r²SCAN's density in our DFT code, on VASP's structures and spins, in units of e. They are usually much smaller than formal charges.", "by_the_cell's_charge": {"0": {"guest": 0.24, "atom_that_it_replaces": 2.1, "nearest_neighbours": [{"element": "As", "count": 4, "mean_charge": -0.6, "in_the_perfect_crystal": -1.1}]}}}, "second_code": {"method": "Our DFT code repeated the stable states in r²SCAN as single points on VASP's structures and spins, with its own PAW files and its own energies of the elements. It then searched each for a lower electronic state, with the spin free and the atoms held. The structures, the band edges, any change in a larger supercell and any hydrogen-like estimate are taken from the first calculation, so those aren't checked.", "formation_energy_from_the_elements_in_mid_gap": {"VASP_eV": 2.0, "dft_eV": 2.01, "difference_as_percent": 0.3}, "search_by_charge": {"0": "It found no state more than 0.05 eV lower."}}}, "HSE06": {"method": {"name": "HSE06 supercell at one k-point, with the atoms relaxed from where r²SCAN left them after a search in PBEsol, and corrected for its size, with r²SCAN's changes of energy in a larger supercell of 96 atoms at four k-points", "program": "Our DFT code, after the semilocal runs in VASP 6.6.1, with our own scripts for the search, the relaxations and the size correction", "known_error": "As it's run here, against 18 measured levels of s and p elements on a site (13 in Si or Ge), this method was 0.08 eV off on average, or 9% of the gap (36% at worst), and mostly too high, where guessing mid-gap is 32% off. That passed our mark. The tests of the method as it's run here weren't blind: the calculation, and our rules for which values count, were refined after results on those cases had been seen, though nothing was fitted to them."}, "values": {"host_band_gap_eV": 1.67, "stable_charges": [0], "transition_levels": []}}, "DD-RSH-CAM": {"method": {"name": "DD-RSH-CAM supercell at one k-point, with the atoms relaxed from where r²SCAN left them after a search in PBEsol, and corrected for its size, with r²SCAN's changes of energy in a larger supercell of 96 atoms at four k-points", "program": "Our DFT code, after the semilocal runs in VASP 6.6.1, with our own scripts for the search, the relaxations and the size correction", "known_error": "As it's run here, against 16 measured levels of s and p elements on a site (13 in Si or Ge), this method was 0.10 eV off on average, or 10% of the gap (42% at worst), and mostly too high, where guessing mid-gap is 31% off. That passed our mark. It gave no value for 2 more. The tests of the method as it's run here weren't blind: the calculation, and our rules for which values count, were refined after results on those cases had been seen, though nothing was fitted to them."}, "values": {"host_band_gap_eV": 1.89, "stable_charges": [0], "transition_levels": []}}}, "agreement": "The functionals r²SCAN, HSE06 and DD-RSH-CAM agree that this defect stays neutral, with no donor or acceptor level. These results aren't independent: the hybrids start from r²SCAN's structures and spins, or from each other's, and try no other charge, and r²SCAN takes HSE06's band edges.", "formation_energy_from_the_elements_in_mid_gap": {"about": "The guest comes from its element at 0 K, and any atom that it replaces returns to its own, so no compound limits their chemical potentials. The Fermi level is in the middle of HSE06's gap, and each method has its own lowest charge there. The elements have r²SCAN's structures and magnetic orders in each method, but for weak moments and moves worth under 0.05 eV, and any change that r²SCAN found in a larger supercell is added in each. Unless it's noted otherwise, the r²SCAN and rev-vdW-DF2 values are VASP's, shifted by our DFT code's difference from it on single points in r²SCAN. The HSE06 value comes from the same code and supercells as its levels, with no dispersion forces. The rev-vdW-DF2 value comes from single points in VASP on r²SCAN's structures and spins, at each charge within 0.5 eV of the lowest in r²SCAN. HSE06's and rev-vdW-DF2's formation energies haven't been checked against measurements.", "r²SCAN": {"program": "VASP, shifted towards our DFT code", "charge": 0, "energy_eV": 2.01}, "HSE06": {"program": "our DFT code", "charge": 0, "energy_eV": 1.98, "by_charge_with_fermi_level_at_valence_band_top_eV": {"0": 1.98}}, "rev-vdW-DF2": {"program": "VASP, shifted towards our DFT code", "charge": 0, "energy_eV": 1.64}, "agreement": {"on_the_sign": "they agree", "spread_eV": 0.37, "spread_as_percent_of_the_mean_size": 20}}, "explaining_quantities": {"about": "These are for the first supercell, and the charges that came out stable, except those whose energy is only an estimate. Each functional relaxes from the last one's structure, and stops once it's predicted to gain under 8 meV more (16 in r²SCAN, after its first step), so distances may be a few hundredths of an Å off its own minimum, or still the last one's. One k-point can split bonds that should be equal, by as much as 6% for a soft centre in a narrow gap, and so a splitting of that size doesn't show a real distortion. A guest's move off its site may be false too. Orbitals are Kohn–Sham ones at the supercell's one k-point, which misses the band edges, and count from that functional's own valence-band top with no correction for the cell's charge, so they aren't transition levels. The nearest atoms needn't all be bonded.", "host_band_edges_on_r²SCAN's_structure_with_the_mean_potentials_aligned": {"r²SCAN": {"valence_band_top_eV": 0.0, "conduction_band_bottom_eV": 1.28}, "HSE06": {"valence_band_top_eV": -0.18, "conduction_band_bottom_eV": 1.49}}, "host_static_permittivity_in_r²SCAN_principal_values": [12.6, 12.6, 12.6], "r²SCAN": {"moments_and_shares": "within VASP's atomic spheres", "nearest_atoms_of_the_replaced_atom_Å": {"As": [2.45, 2.45, 2.45, 2.45]}, "by_charge": {"0": {"no_atom_moved_in_this_functional": true, "nearest_atoms_Å": {"As": [2.15, 2.16, 2.16, 2.16]}, "guest_off_its_site_Å": 0.01, "largest_move_of_a_host_atom_Å": 0.3, "the_cell's_moment_μB": 0, "highest_filled_orbital": {"eV": -0.57, "percent_on_the_guest": 0}, "lowest_empty_orbital": {"eV": 1.92, "percent_on_the_guest": 2}}}}, "HSE06": {"moments_and_shares": "Hirshfeld's and Voronoi's, in our DFT code", "nearest_atoms_of_the_replaced_atom_Å": {"As": [2.45, 2.45, 2.45, 2.45]}, "by_charge": {"0": {"no_atom_moved_in_this_functional": true, "nearest_atoms_Å": {"As": [2.15, 2.16, 2.16, 2.16]}, "guest_off_its_site_Å": 0.01, "largest_move_of_a_host_atom_Å": 0.3, "the_cell's_moment_μB": 0, "highest_filled_orbital": {"eV": -0.61, "percent_on_the_guest": 0}, "lowest_empty_orbital": {"eV": 2.27, "percent_on_the_guest": 2}}}}, "DD-RSH-CAM": {"moments_and_shares": "Hirshfeld's and Voronoi's, in our DFT code", "nearest_atoms_of_the_replaced_atom_Å": {"As": [2.45, 2.45, 2.45, 2.45]}, "by_charge": {"0": {"no_atom_moved_in_this_functional": true, "nearest_atoms_Å": {"As": [2.15, 2.15, 2.15, 2.16]}, "guest_off_its_site_Å": 0.01, "largest_move_of_a_host_atom_Å": 0.3, "the_cell's_moment_μB": 0, "highest_filled_orbital": {"eV": -0.58, "percent_on_the_guest": 0}, "lowest_empty_orbital": {"eV": 2.31, "percent_on_the_guest": 2}}}}}, "structure": {"host": {"relaxed_in": "r²SCAN", "relaxed_by": "our DFT code", "cell": {"a": 5.671}, "sites": [["Ga", "3c", 0, 0.5, 0.5], ["Al", "1a", 0, 0, 0], ["As", "4e", 0.2498, 0.2498, 0.2498]], "starting_structure": "an ordered model of a disordered alloy, made by putting other elements into a structure from the Materials Project or the Crystallography Open Database and relaxing it with the learned potential PET-OMat"}, "defect_in_r²SCAN": {"supercell_vectors_Å": [[-5.671, -5.671, 5.671], [-5.671, 5.671, 5.671], [-5.671, 0.0, -11.342]], "the_16_nearest_atoms_from_the_guest_by_charge_Å": {"0": [["As", -1.25, -1.24, 1.24], ["As", 1.25, 1.25, 1.24], ["As", -1.25, 1.25, -1.25], ["As", 1.25, -1.24, -1.25], ["Ga", -0.02, 2.76, 2.77], ["Ga", 0.02, -2.77, 2.76], ["Ga", -2.77, 2.76, 0.02], ["Ga", 0.02, 2.76, -2.78], ["Ga", 2.77, 2.76, -0.03], ["Ga", -0.01, -2.77, -2.77], ["Ga", -2.77, -2.77, -0.02], ["Ga", 2.78, -0.02, 2.76], ["Ga", -2.77, -0.02, -2.77], ["Ga", 2.77, -2.77, 0.01], ["Ga", -2.77, 0.01, 2.79], ["Ga", 2.78, 0.01, -2.8]]}}}, "notes": {"on all the methods": ["Charges from +2 to −2 were calculated, in a supercell of 48 atoms whose images lie 9.8 Å apart. There, at one mean-value k-point, away from Γ, VASP relaxed 19 defect structures with PBEsol, and then, with r²SCAN, the best at each charge that the defect held. A relaxation stops, often at its first step in the second functional, once it is predicted to gain under 4 meV more in the first or 8 meV in the second (16 after its first step), and that gain is counted. One that runs out of steps may have up to 50 meV left. The size correction (after Kumagai and Oba) uses a static permittivity of 12.6. Of the structures in PBEsol, 4 began from random distortions, at a charge of 0. Where PBEsol left other forms near the best there, the lowest few were relaxed in r²SCAN too. That stage found no clearly lower state that is counted.", "An electron that might trap itself beside it wasn't sought.", "Only the nearest neighbours are listed, so longer bonds may be left out.", "Every value leaves out spin–orbit coupling, which in r²SCAN narrows the host's gap by 0.10 eV (8%).", "The host was relaxed with its symmetry kept. On a coarser k-mesh that both codes took, VASP's gap with the supercell's PAW files differs from our DFT code's in HSE06 by −0.017 eV (−1.0%), and in DD-RSH-CAM by −0.084 eV (−4.5%). The conduction-band bottom is set by our DFT code's gap, so depths below it from VASP's cells would change by as much against VASP's own.", "DD-RSH-CAM's share of exact exchange comes from the electronic permittivity in r²SCAN, and wasn't made self-consistent. Fitted to the screening in the random-phase approximation on r²SCAN's bands, its inverse range is 1.20 Å⁻¹.", "The search can still miss a lower structure. In 91 settled defects of a random sample, twelve further random starting structures at each charge that they held lowered the least energy at some Fermi level by over 0.1 eV in 11, in r²SCAN's first supercell. The median of those falls was 0.4 eV (17% of the gap), and the largest 1.9 eV. Counting unstable charges too, 27 of 424 states fell by over 0.1 eV. This record's values include no such further random structures.", "To scale any error here, 0.1 eV is 6% of this crystal's gap in HSE06. The tests and other runs of ours that the methods' notes cite mostly used earlier builds of the programs."], "on r²SCAN": ["Aligned by the mean electrostatic potential, HSE06's valence-band top lies 0.18 eV below r²SCAN's, and its conduction-band bottom 0.21 eV above r²SCAN's, whose gap is 1.28 eV with the supercell's settings. Unless it is said below, a deep level stays put while those edges move, so its depth changes by that edge's shift.", "With r²SCAN, VASP also relaxed the states that are stable or nearly so in a larger supercell, of 96 atoms whose images lie 13.9 Å apart, and corrected them likewise. That changed their energies by +0.02 eV at 0. In that cell they and the perfect crystal were last relaxed with four k-points in place of one, which by itself changed their energies by up to 0.01 eV. The results include those changes, while the structures are the first cell's. Any other charge takes the change of the nearest one that was repeated. Counting from the valence-band top, the first cell alone gave no level in the gap.", "The defect is neutral at every Fermi level, with no level in the gap.", "At a charge of 0, it has 4 As at 2.16 Å, where Al had 4 As at 2.45 Å.", "These energies put the crystal 3 meV per atom above its competing phases of other formulas, which is within the functional's error, so it is taken as level with them, which narrows the chemical potentials' range or fixes them.", "With the Fermi level at the valence-band top, the formation energy is 2.63 eV at a charge of +2. By these runs that charge is never stable, and in a larger cell the defect may not keep it.", "The chemical potentials rest on energies at 0 K in r²SCAN, by our DFT code, of the elements, the host and any competing phases, each relaxed within its symmetry and searched for lower magnetic states in small cells. Those phases were picked from lists of known and predicted crystals by earlier calculations and learned potentials' estimates, so one may have been missed. Unmeasured cells that seem to be only the host with a little of the guest weren't counted."], "on HSE06": ["Our DFT code then relaxed the perfect cell and two of the defect's structures in HSE06, on the same lattice. The perfect cell's atoms hardly moved. The valence-band top and the gap of 1.67 eV are HSE06's by our DFT code for the crystal's own cell, whose atoms were relaxed likewise, but on a k-mesh and with its symmetry kept. That hardly changed the gap.", "At each structure's end our DFT code searched for a lower electronic state, with the net spin free. The atoms were held in that search, so it can miss a state that is lower only once they have moved. For the states that count it found none more than 0.03 eV lower.", "With r²SCAN, VASP also relaxed the states that are stable or nearly so in a larger supercell, of 96 atoms whose images lie 13.9 Å apart, and corrected them likewise. That changed their energies by +0.02 eV at 0. In that cell they and the perfect crystal were last relaxed with four k-points in place of one, which by itself changed their energies by up to 0.01 eV. HSE06 wasn't run in that cell, and its energies at those charges are given the same changes. Any other charge takes the change of the nearest one that was repeated.", "The defect is neutral at every Fermi level, with no level found in the gap. No positive state was found to be stable in the gap. No negative state was found to be stable in the gap.", "Counting from the valence-band top, the study from r²SCAN's energies, in the same gap, has no level in the gap.", "At a charge of 0, it has 4 As at 2.16 Å, where Al had 4 As at 2.45 Å.", "The defect's own relaxation in HSE06 gained 0.03 eV at +2 and 0.00 eV at 0."], "on DD-RSH-CAM": ["Our DFT code then relaxed the perfect cell and two of the defect's structures in DD-RSH-CAM, on the same lattice. The perfect cell's atoms moved by up to 0.01 Å, which gained 0.01 eV, and the defect's structures were given the same moves beforehand. The valence-band top and the gap of 1.89 eV are DD-RSH-CAM's by our DFT code for the crystal's own cell, whose atoms were relaxed likewise, but on a k-mesh and with its symmetry kept. That widened the gap by 0.01 eV. DD-RSH-CAM's share of exact exchange falls from 100% at short range to 9% at long range, which is the inverse of the crystal's electronic permittivity, and is half way between at 0.4 Å.", "At each structure's end our DFT code searched for a lower electronic state, with the net spin free. The atoms were held in that search, so it can miss a state that is lower only once they have moved. For the states that count it found none more than 0.03 eV lower.", "With r²SCAN, VASP also relaxed the states that are stable or nearly so in a larger supercell, of 96 atoms whose images lie 13.9 Å apart, and corrected them likewise. That changed their energies by +0.02 eV at 0. In that cell they and the perfect crystal were last relaxed with four k-points in place of one, which by itself changed their energies by up to 0.01 eV. DD-RSH-CAM wasn't run in that cell, and its energies at those charges are given the same changes. Any other charge takes the change of the nearest one that was repeated.", "The defect is neutral at every Fermi level, with no level found in the gap. No positive state was found to be stable in the gap. No negative state was found to be stable in the gap.", "Counting from the valence-band top, the study from r²SCAN's energies, in HSE06's gap of 1.7 eV, has no level in the gap.", "At a charge of 0, it has 4 As at 2.15 Å, where Al had 4 As at 2.45 Å.", "The defect's own relaxation in DD-RSH-CAM gained 0.02 eV at +2 and 0.00 eV at 0."]}, "run_times": ["HSE06 single point, with a search for lower states, in our DFT code (48 atoms): 113 s on 8 vCPUs (AMD EPYC).", "HSE06 relaxation, with a search for lower states, in our DFT code, 3 runs (48 atoms): 70 to 264 s each on 8 vCPUs (AMD EPYC, Intel Xeon).", "HSE06 band edges of the host in our DFT code (8 atoms): 5 s on 16 vCPUs (AMD EPYC).", "HSE06 relaxation of the host's own cell in our DFT code (8 atoms): 14 s on 8 vCPUs (AMD EPYC).", "HSE06 band edges of the host in our DFT code (8 atoms): 12 s on 8 vCPUs (AMD EPYC).", "DD-RSH-CAM single point, with a search for lower states, in our DFT code (48 atoms): 141 s on 8 vCPUs (AMD EPYC).", "DD-RSH-CAM relaxation, with a search for lower states, in our DFT code, 3 runs (48 atoms): 105 to 418 s each on 8 vCPUs (AMD EPYC, Intel Xeon).", "DD-RSH-CAM band edges of the host in our DFT code (8 atoms): 8 s on 16 vCPUs (AMD EPYC).", "DD-RSH-CAM relaxation of the host's own cell in our DFT code (8 atoms): 29 s on 8 vCPUs (Intel Xeon).", "DD-RSH-CAM band edges of the host in our DFT code (8 atoms): 76 s on 8 vCPUs (Intel Xeon).", "HSE06 single point of a reference in our DFT code, 2 runs (1 to 12 atoms): 11 to 18 s each on 8 vCPUs (AMD EPYC).", "r²SCAN single point, with a search for lower states, in our DFT code, 2 runs (48 atoms): 27 to 30 s each on 8 vCPUs (AMD EPYC).", "r²SCAN single point of a reference in our DFT code, 2 runs (1 to 12 atoms): 2 to 3 s each on 8 vCPUs (AMD EPYC)."]}